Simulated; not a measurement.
{"property": "hyperfine couplings of a paramagnetic defect, as ESR and ENDOR would see them", "host": "hafnon, HfSiO₄", "formula": "HfSiO4", "defect": "F on a site of O next to Si on a site of Hf", "symbol": "F_O–Si_Hf", "charge": 2, "spin_S": "1/2", "method": "Every coupling is calculated by DFT, and not measured, in the plane-wave PAW program VASP 6.6.1 (a patched build), with the tensors as in Szász, Hornos, Marsman and Gali (Phys. Rev. B 88, 075202). Each is under its method's name: the screened hybrid HSE06; DD-PBE0, an unscreened hybrid with a share of 1/ε∞ = 0.269 of exact exchange (with ε∞ from r²SCAN in our DFT code); the meta-GGA r²SCAN; or the GGA PBEsol. With less exact exchange a trapped carrier tends to spread further. The cell has 180 sites, on r²SCAN's lattice from our DFT code, with the Γ point alone, a cutoff of 400 eV and the PAW files F, Hf_sv, O and Si_GW. The starting structure and the spin came from an earlier search over sites, shapes and spins, in r²SCAN and HSE06 in our DFT code. HSE06 relaxed it at that spin, aiming at forces under 0.05 eV/Å. Each method was then made self-consistent at that one structure and spin, from HSE06's orbitals. The contact term includes VASP's perturbative term for the core's polarisation at F and O, which VASP finds with a GGA's potential in every method. It leaves out the frozen core's polarisation at Hf and Si. No quadrupole coupling is given for Hf, as the field gradient there depends too much on the PAW file or on spin–orbit coupling. The calculation is scalar-relativistic, with no spin–orbit coupling, and so has no g shift and no orbital term. It has no vibrations either. Nuclear spins, moments and abundances are from EasySpin's table, after Stone (IAEA INDC(NDS)-0658 and 0650).", "lab_check": "For nuclei other than transition-metal guests' own, the method passed its check against 73 measured couplings of 45 centres: HSE06's median error in a coupling's size was 7%, with 65 within 30%. DD-PBE0's was 7%, r²SCAN's 10% and PBEsol's 19%. HSE06's median error in 16 measured quadrupole couplings' sizes was 8%, and 58 of 71 centres had the point group of their source's model. Signs weren't checked, and many of the measured values were read from abstracts or from others' tables. Another 8 measured centres have no finished calculation.", "known_error": "In tests in HSE06 on a few centres, the largest coupling of the atom with the most spin changed by up to 7% in a cell twice as large (5 centres, in SiC, AlN, Si₃N₄ and HfO₂), by up to 3% with a higher cutoff and finer grids (9 centres), and by under 1% when relaxed further (10). In the first two of those tests, weaker couplings changed by up to 11% and 6%. All of those were at the Γ point. For five more centres in smaller cells of InGaZnO₄, In₂O₃ and ZnO, three of them at a mean-value point, the higher cutoff and finer grids changed none by over 4%. In narrower gaps the spin reaches further, and the errors are larger: for Se⁺ in Si, in PBEsol, 512 sites on a mesh changed the nearest Si's coupling by about 20%, and a weaker one by over a factor of two. Each PAW file was tested on a few small radicals or free ions, against all-electron X2C in PySCF in the same functional, with the coupling's operator by our own code. Each isotope below has VASP's error in a for the worst test with s-like spin, and for the worst with pure p or d spin, whose a comes from polarisation alone, where there was such a test. Those errors are percentages of the all-electron HSE06 value, and a positive one lies on the side away from zero. With p or d spin, much of r²SCAN's and PBEsol's difference from HSE06 in a is this error in the core's treatment, so b and the atoms' spins compare the functionals more fairly. The field gradients weren't tested in that way. Quadrupole couplings of B, Zn, Ga, Ge and In may be somewhat off. Searching 61 defects again, with three times the random moves, found a lower state at 7 of their 183 stable charges (4%).", "definitions": "Couplings are for H = S·A·I, with the state's whole spin S, and include the sign of the isotope's magnetic moment. The isotropic part a is the contact term. The axial part b is half of the dipolar principal value of largest size, so an axial tensor has a + 2b along its axis and a − b across it. At g = 2, 28.0 MHz splits a line by 1 mT. Vzz is the electric field gradient's principal value of largest size, and η is |Vxx − Vyy|/|Vzz|. In the methods other than HSE06, b and Vzz are from the principal values whose axes lie nearest to HSE06's. An atom's spin is the net spin, in electrons, of all the space that is nearer to it than to any other atom, so a vacancy's is shared among its neighbours. The parts by angular momentum are those within its PAW sphere, which misses much of a diffuse orbital and can take in some of a neighbour's. Places are in Å from the defect's middle. They and the axes are in the Cartesian frame of the primitive cell below. A small v is a vacancy.", "structure_in_HSE06": {"in_words": "One F lies on a 3-fold site of O, with 1 Si at 1.64 Å and 1 Hf at 2.47 Å. One Si lies 0.76 Å from an 8-fold site of Hf, with 5 O at 1.69 to 1.93 Å and 1 Si at 2.52 Å. Those two atoms are 2.78 Å apart.", "atoms_as_element_x_y_z_spin": ["F -0.01 -1.26 -0.59 0.00", "Si 0.01 1.26 0.59 0.00", "Si -0.01 -2.56 -1.60 0.00", "O -0.02 2.11 2.05 0.00", "O -0.01 2.71 -0.35 0.00", "O 1.73 0.95 0.46 0.00", "O -1.72 0.93 0.39 0.02", "O -0.01 -0.24 1.80 0.00", "O 0.00 -3.65 -0.42 0.00", "Hf 0.00 -2.51 1.53 0.00", "Si -0.01 0.79 3.07 0.00", "O -1.23 -2.49 -2.63 0.00", "O 1.21 -2.48 -2.63 0.00", "O -1.31 0.67 -2.20 0.74", "O -2.03 -2.43 1.02 0.00", "O 1.24 0.82 -2.06 0.09", "O 2.02 -2.41 1.03 0.00"]}, "spin_on_all_atoms_by_element": {"HSE06": {"F": 0.0, "Hf": -0.01, "O": 1.03, "Si": -0.02}, "DD-PBE0": {"F": 0.0, "Hf": -0.01, "O": 1.03, "Si": -0.02}, "r²SCAN": {"F": 0.0, "Hf": -0.01, "O": 1.04, "Si": -0.02}, "PBEsol": {"F": 0.0, "Hf": -0.01, "O": 1.03, "Si": -0.01}}, "isotopes": {"¹⁹F": {"I": "1/2", "γ/2π_MHz/T": 40.078, "natural_abundance_percent": 100.0, "tests_on_radicals": {"with s-like spin": {"all_electron_a_in_HSE06_MHz": 999, "VASP's_error_percent": {"HSE06": -1, "r²SCAN": 7, "PBEsol": 0}}, "with pure p spin": {"all_electron_a_in_HSE06_MHz": 153, "VASP's_error_percent": {"HSE06": 32, "r²SCAN": 205, "PBEsol": 59}}, "VASP's_error_in_b_in_HSE06_percent": 1}}, "²⁹Si": {"I": "1/2", "γ/2π_MHz/T": -8.465, "natural_abundance_percent": 4.6832, "tests_on_radicals": {"with s-like spin": {"all_electron_a_in_HSE06_MHz": -416, "VASP's_error_percent": {"HSE06": 1, "r²SCAN": -5, "PBEsol": 2}}, "with pure p spin": {"all_electron_a_in_HSE06_MHz": -145, "VASP's_error_percent": {"HSE06": 3, "r²SCAN": -15, "PBEsol": 8}}, "VASP's_error_in_b_in_HSE06_percent": -1}}, "¹⁷O": {"I": "5/2", "γ/2π_MHz/T": -5.774, "Q_barn": -0.0256, "natural_abundance_percent": 0.038, "tests_on_radicals": {"with s-like spin": {"all_electron_a_in_HSE06_MHz": -275, "VASP's_error_percent": {"HSE06": 3, "r²SCAN": 15, "PBEsol": 6}}, "with pure p spin": {"all_electron_a_in_HSE06_MHz": -58.8, "VASP's_error_percent": {"HSE06": 5, "r²SCAN": 69, "PBEsol": 19}}, "VASP's_error_in_b_in_HSE06_percent": 2}}, "¹⁷⁷Hf": {"I": "7/2", "γ/2π_MHz/T": 1.728, "Q_barn": 3.37, "natural_abundance_percent": 18.6, "tests_on_radicals": {"with pure d spin": "none", "with s-like spin": {"all_electron_a_in_HSE06_MHz": 511, "VASP's_error_percent": {"HSE06": 10, "r²SCAN": 10, "PBEsol": 12}}, "VASP's_error_in_b_in_HSE06_percent": -7}}}, "about_the_shells": "No symmetry was imposed on the runs. The approximate point group has those of the crystal's operations that keep the nearby atoms within 0.07 Å (0.2 Å in a flexible network, if its bonds match), and the main spins and their couplings within 15%, in HSE06 or on a mesh if one was run. Spins and tensors are averaged over it, since the supercell and its k-point often have less symmetry than the defect. Where they split like nuclei by more than that, the group found is too low. A shell is the nuclei of one element that lie about as far from the defect's middle and whose principal values match within about 5% of the largest, by symmetry or by chance. Its values are their mean, and its place, neighbours and axis are those of one of them. Only the defect's own atoms, those with the most spin and the most strongly coupled are given, and none that lies nearly as close to the defect's image in the next cell. The values are for one frozen structure, whose spin can be gathered on fewer atoms than ESR finds. A real centre that hops or tunnels between like distortions shows their average, and one on another of the host's sites may differ.", "approximate_point_group": "C1", "shells": [{"nucleus": "¹⁹F", "count": 1, "role": "the defect's own", "place_Å": "-0.01 -1.26 -0.59", "from_the_nearest_atom_with_the_most_spin_Å": 2.82, "neighbours": "1 Si at 1.64 Å and 1 Hf at 2.47 Å", "spin_on_each_atom": {"HSE06": -0.001, "DD-PBE0": -0.001, "r²SCAN": -0.001, "PBEsol": -0.001}, "isotropic_a_MHz": {"HSE06": -8.48, "DD-PBE0": -8.15, "r²SCAN": -10.2, "PBEsol": -7.88}, "core's_part_of_a_in_HSE06_MHz": -0.12, "axial_b_MHz": {"HSE06": 2.72, "DD-PBE0": 2.83, "r²SCAN": 2.06, "PBEsol": 1.69}, "principal_values_in_HSE06_MHz": [-11.4, -11.0, -3.03], "axis_of_b_in_HSE06": "-0.51 0.68 -0.53"}, {"nucleus": "²⁹Si", "count": 1, "role": "the defect's own", "place_Å": "0.01 1.26 0.59", "from_the_nearest_atom_with_the_most_spin_Å": 3.15, "neighbours": "5 O at 1.69 to 1.93 Å and 1 Si at 2.52 Å", "spin_on_each_atom": {"HSE06": -0.002, "DD-PBE0": -0.002, "r²SCAN": -0.002, "PBEsol": -0.002}, "isotropic_a_MHz": {"HSE06": 0.98, "DD-PBE0": 0.92, "r²SCAN": 1.51, "PBEsol": 1.79}, "axial_b_MHz": {"HSE06": -0.38, "DD-PBE0": -0.39, "r²SCAN": -0.32, "PBEsol": -0.26}, "principal_values_in_HSE06_MHz": [1.48, 1.25, 0.22], "axis_of_b_in_HSE06": "0.43 0.09 0.90"}, {"nucleus": "¹⁷O", "count": 1, "role": "the one with the most spin in HSE06", "place_Å": "-1.31 0.67 -2.20", "neighbours": "1 Si at 1.67 Å and 1 Hf at 2.15 Å", "spin_on_each_atom": {"HSE06": 0.743, "DD-PBE0": 0.761, "r²SCAN": 0.622, "PBEsol": 0.502}, "spin_in_its_sphere_in_HSE06": {"s": 0.011, "p": 0.611}, "isotropic_a_MHz": {"HSE06": -47.9, "DD-PBE0": -49.3, "r²SCAN": -78.7, "PBEsol": -21.1}, "core's_part_of_a_in_HSE06_MHz": 97.1, "axial_b_MHz": {"HSE06": -115, "DD-PBE0": -118, "r²SCAN": -97.9, "PBEsol": -76.8}, "principal_values_in_HSE06_MHz": [-279, 67.9, 66.9], "axis_of_b_in_HSE06": "0.48 0.32 0.81", "quadrupole_coupling_eQVzz/h_MHz": {"HSE06": -12.6, "DD-PBE0": -13.0, "r²SCAN": -10.0, "PBEsol": -7.33}, "η_in_HSE06": 0.65}, {"nucleus": "¹⁷O", "count": 1, "place_Å": "-3.27 -0.37 -3.44", "from_the_nearest_atom_with_the_most_spin_Å": 2.55, "neighbours": "1 Si at 1.64 Å and 2 Hf at 2.15 to 2.23 Å", "spin_on_each_atom": {"HSE06": 0.094, "DD-PBE0": 0.089, "r²SCAN": 0.11, "PBEsol": 0.118}, "spin_in_its_sphere_in_HSE06": {"s": 0.003, "p": 0.084}, "isotropic_a_MHz": {"HSE06": -15.8, "DD-PBE0": -16.1, "r²SCAN": -19.6, "PBEsol": -10.4}, "core's_part_of_a_in_HSE06_MHz": 13.7, "axial_b_MHz": {"HSE06": -16.5, "DD-PBE0": -15.9, "r²SCAN": -18.6, "PBEsol": -18.8}, "principal_values_in_HSE06_MHz": [-48.9, 0.94, 0.4], "axis_of_b_in_HSE06": "0.89 0.28 0.36", "quadrupole_coupling_eQVzz/h_MHz": {"HSE06": -2.08, "DD-PBE0": -2.11, "r²SCAN": -1.86, "PBEsol": -1.78}, "η_in_HSE06": 0.97}, {"nucleus": "¹⁷O", "count": 1, "place_Å": "1.24 0.82 -2.06", "from_the_nearest_atom_with_the_most_spin_Å": 2.55, "neighbours": "1 Si at 1.57 Å and 1 Hf at 2.06 Å", "spin_on_each_atom": {"HSE06": 0.091, "DD-PBE0": 0.085, "r²SCAN": 0.127, "PBEsol": 0.145}, "spin_in_its_sphere_in_HSE06": {"s": 0.003, "p": 0.082}, "isotropic_a_MHz": {"HSE06": -14.6, "DD-PBE0": -14.5, "r²SCAN": -21.6, "PBEsol": -12.6}, "core's_part_of_a_in_HSE06_MHz": 13.2, "axial_b_MHz": {"HSE06": -15.8, "DD-PBE0": -14.8, "r²SCAN": -21.1, "PBEsol": -22.8}, "principal_values_in_HSE06_MHz": [-46.2, 1.4, 1.13], "axis_of_b_in_HSE06": "0.79 -0.10 -0.61", "quadrupole_coupling_eQVzz/h_MHz": {"HSE06": -3.12, "DD-PBE0": -3.16, "r²SCAN": -2.61, "PBEsol": -2.31}, "η_in_HSE06": 0.88}, {"nucleus": "²⁹Si", "count": 1, "place_Å": "0.08 0.79 -3.12", "from_the_nearest_atom_with_the_most_spin_Å": 1.67, "neighbours": "4 O at 1.57 to 1.67 Å", "spin_on_each_atom": {"HSE06": -0.014, "DD-PBE0": -0.014, "r²SCAN": -0.016, "PBEsol": -0.011}, "spin_in_its_sphere_in_HSE06": {"s": -0.003, "p": -0.01, "d": -0.005}, "isotropic_a_MHz": {"HSE06": 28.4, "DD-PBE0": 28.6, "r²SCAN": 29.1, "PBEsol": 24.2}, "axial_b_MHz": {"HSE06": -0.74, "DD-PBE0": -0.77, "r²SCAN": -0.44, "PBEsol": -0.48}, "principal_values_in_HSE06_MHz": [29.6, 28.7, 26.9], "axis_of_b_in_HSE06": "0.92 0.12 -0.38"}, {"nucleus": "¹⁷O", "count": 1, "place_Å": "-1.72 0.93 0.39", "from_the_nearest_atom_with_the_most_spin_Å": 2.64, "neighbours": "2 Si at 1.71 to 1.77 Å and 1 Hf at 2.56 Å", "spin_on_each_atom": {"HSE06": 0.024, "DD-PBE0": 0.024, "r²SCAN": 0.028, "PBEsol": 0.03}, "spin_in_its_sphere_in_HSE06": {"s": 0.001, "p": 0.022}, "isotropic_a_MHz": {"HSE06": -10.6, "DD-PBE0": -10.9, "r²SCAN": -11.0, "PBEsol": -8.2}, "core's_part_of_a_in_HSE06_MHz": 3.5, "axial_b_MHz": {"HSE06": -4.62, "DD-PBE0": -4.52, "r²SCAN": -5.15, "PBEsol": -5.04}, "principal_values_in_HSE06_MHz": [-19.9, -6.06, -5.96], "axis_of_b_in_HSE06": "0.06 0.11 0.99", "quadrupole_coupling_eQVzz/h_MHz": {"HSE06": -6.64, "DD-PBE0": -6.65, "r²SCAN": -6.45, "PBEsol": -6.24}, "η_in_HSE06": 0.78}, {"nucleus": "¹⁷⁷Hf", "count": 1, "place_Å": "-3.36 0.84 -1.57", "from_the_nearest_atom_with_the_most_spin_Å": 2.15, "neighbours": "8 O at 2.05 to 2.56 Å", "spin_on_each_atom": {"HSE06": -0.011, "DD-PBE0": -0.011, "r²SCAN": -0.011, "PBEsol": -0.008}, "spin_in_its_sphere_in_HSE06": {"p": -0.001, "d": -0.01}, "isotropic_a_MHz": {"HSE06": -15.9, "DD-PBE0": -16.1, "r²SCAN": -14.6, "PBEsol": -11.1}, "axial_b_MHz": {"HSE06": 0.49, "DD-PBE0": 0.51, "r²SCAN": 0.42, "PBEsol": 0.23}, "principal_values_in_HSE06_MHz": [-16.7, -16.0, -14.9], "axis_of_b_in_HSE06": "-0.03 0.93 -0.37"}], "agreement_between_methods": {"about": "Each is against HSE06. The overlap is 1 − Σ|s − s′|/Σ(|s| + |s′|) over all atoms, and is 1 where their spins are the same. The counts and the mean are over the shells above that have a principal value of 5 MHz or more in HSE06, and the mean is of the changes' sizes, in the principal value whose axis lies nearest to that of HSE06's largest. DD-PBE0 has nearly HSE06's share of exact exchange in this host, so their agreement is little test.", "DD-PBE0": {"overlap_of_the_atoms'_spins": 0.98, "shells_with_the_same_sign_of_a": "7 of 7", "same_strongest_shell": true, "mean_change_in_the_largest_principal_value_percent": 2}, "r²SCAN": {"overlap_of_the_atoms'_spins": 0.88, "shells_with_the_same_sign_of_a": "7 of 7", "same_strongest_shell": true, "mean_change_in_the_largest_principal_value_percent": 12}, "PBEsol": {"overlap_of_the_atoms'_spins": 0.77, "shells_with_the_same_sign_of_a": "7 of 7", "same_strongest_shell": true, "mean_change_in_the_largest_principal_value_percent": 20}}, "host_crystal": {"space_group": "I4_1/amd", "primitive_cell_Å": ["3.2906 3.2906 2.9854", "-3.2906 -3.2906 2.9854", "3.2906 -3.2906 -2.9854"], "supercell_matrix": [[3, 1, 1], [-1, 0, 2], [-2, -3, -2]], "nearest_image_Å": 13.7}, "run_times": ["a rough start in PBEsol or PBEsol+U, an HSE06 relaxation, and the couplings in HSE06 and then in the three other methods, in VASP (180 atoms): 19,286 s on 16 vCPUs (AMD EPYC)."]}